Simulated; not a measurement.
{"material": "amorphous AlN on Si", "family": "amorphous insulators on silicon, germanium and other cubic channels", "design": {"channel": "Si", "host": "Al", "guest": null, "share": 0.2, "nitrogen": 1}, "what": "one periodic stack of amorphous AlN and Si(001), with two interfaces", "formula": "Al83N93OSi88", "method": "A stack is periodic, with two abrupt interfaces on Si(001), and has no native oxide, interlayer, hydrogen or fixed charge. The insulator has just enough extra anions to take the electrons of the faces' cut bonds. The insulator was melted and quenched between the faces by the learned potential PET-MAD, with every mass set to 25 u, under restraints that keep the channel whole, its back bonds free of anions, the anions apart and the film unpolarised. Then r²SCAN relaxed it for up to about eight steps at one k-point, with the channel's inner planes held, and lined up the two sides by the potentials at their atoms. The insulator's edges are medians over 6 cells of the glass alone, which PET-MAD quenched and r²SCAN relaxed. They are from PBE0 with 1/ε∞ of exact exchange, in one snapshot of PET-MAD's zero-point and 300 K vibrations. The channel's edges are HSE06's at r²SCAN's lattice, with the valence edge raised as spin–orbit coupling raises r²SCAN's. The code is our DFT code, but for the channel's lattice and spin–orbit shift and the glass's ε∞, which are VASP's.", "check_against_measurements": {"summary": "This method failed its check, against internal photoemission from one group on 12 channels and photoemission from seven groups on silicon. Between channels, a change in the insulator's conduction edge over the channel's valence edge was 0.68 eV off (root mean square), where 0.5 was allowed and predicting no change gives 0.70. A change of insulator was 0.69 eV off for electrons, against 0.64, and 0.87 for holes, against 0.92. Without silica, both were about twice as far off as predicting no change. Against internal photoemission, the conduction edges of insulators other than silica lay 0.5 eV too low on silicon, on average, and 0.5 eV too high on germanium. Barriers for holes were 0.7 eV too high on average, and Al₂O₃'s and HfO₂'s on silicon 0.9 to 2.3 eV too high. Nine of the alloy channels weren't compared, SiGe among them. The channel's gap, which the barrier for electrons subtracts, is unchecked, as are the density, the permittivity and the bonds.", "properties": {}}, "caveats": ["The potential feels no long-range field, and it sets where the ions near the interface end up, and so the interface's dipole. Melting eight pairs again in r²SCAN moved their mean barriers by up to 0.7 eV, and the standard errors leave that out.", "A stack has a gap if r²SCAN gives it over 0.3 eV at its one k-point. The others are averaged in, and the mean is unsound if they are the majority.", "By our own rule, a cell is partly crystallised if its cations' strongest Bragg peak is over half a perfect crystal's. Glassy ones have 0.15 to 0.4 of it, and some lie between.", "The hybrid's gaps of these glasses can miss those of real films by about 2 eV either way. Silica's is 9.9 eV against a measured 8.9 (Afanas'ev and Stesmans, 2000)."], "why_null": "On silicon, melts by this potential put the conduction edges of Al₂O₃, AlN and ZrO₂ 0.9 to 1.7 eV below those from internal photoemission, so such melts' barriers are left null where the cations are mostly Al or mostly Zr.", "against_photoemission": "In this design's mean, the insulator's conduction edge over the channel's valence edge is 1.86 eV below one group's measured value, and the barrier for holes is 0.30 eV below what follows from that group's gap of the insulator.", "this_stack": {"electron_barrier_ev": null, "hole_barrier_ev": null, "r2scan_gap_at_one_k_point_ev": 0.293}, "mean_of_all_stacks": {"electron_barrier_ev": null, "hole_barrier_ev": null, "percent_with_a_gap": 50.0}, "partly_crystallised": false, "strongest_bragg_peak_of_the_cations": 0.288, "mean_atom_of_the_channel_faces": {"bonds_to_insulator_anions": 1.875, "bonds_to_insulator_cations": 0.5, "bonds_along_the_face": 0.125, "share_with_under_four_bonds": 0.0}, "largest_force_left_ev_angstrom": 0.056, "quench_ps": 13.8, "structure_from_learned_potential": {"lattice_angstrom": [[10.88, 0.0, 0.0], [0.0, 10.88, 0.0], [0.0, 0.0, 32.928]], "sites_fractional": [["Si", 0.0482, 0.0584, 0.4103], ["Si", 0.2088, 0.2243, 0.4121], ["Si", 0.967, 0.4862, 0.4108], ["Si", 0.278, 0.721, 0.4144], ["Si", 0.4644, 0.951, 0.4183], ["Si", 0.7551, 0.2654, 0.4067], ["Si", 0.544, 0.5283, 0.4181], ["Si", 0.7608, 0.745, 0.4197], ["Si", 0.1229, 0.3806, 0.3715], ["Si", 0.3692, 0.1155, 0.376], ["Si", 0.1304, 0.8667, 0.3785], ["Si", 0.3972, 0.6166, 0.3687], ["Si", 0.6184, 0.381, 0.3697], ["Si", 0.8809, 0.1265, 0.3684], ["Si", 0.6312, 0.874, 0.3761], ["Si", 0.8693, 0.6309, 0.3694], ["Si", 0.002, 0.2558, 0.3286], ["Si", 0.2473, 0.9939, 0.3324], ["Si", 0.0029, 0.7547, 0.332], ["Si", 0.2548, 0.5002, 0.3308], ["Si", 0.4928, 0.2447, 0.3325], ["Si", 0.7495, 0.9977, 0.3315], ["Si", 0.5103, 0.7551, 0.3305], ["Si", 0.7486, 0.5008, 0.3292], ["Si", 0.125, 0.125, 0.2891], ["Si", 0.375, 0.375, 0.2891], ["Si", 0.125, 0.625, 0.2891], ["Si", 0.375, 0.875, 0.2891], ["Si", 0.625, 0.125, 0.2891], ["Si", 0.875, 0.375, 0.2891], ["Si", 0.625, 0.625, 0.2891], ["Si", 0.875, 0.875, 0.2891], ["Si", 0.0, 0.0, 0.2478], ["Si", 0.25, 0.25, 0.2478], ["Si", 0.0, 0.5, 0.2478], ["Si", 0.25, 0.75, 0.2478], ["Si", 0.5, 0.0, 0.2478], ["Si", 0.75, 0.25, 0.2478], ["Si", 0.5, 0.5, 0.2478], ["Si", 0.75, 0.75, 0.2478], ["Si", 0.125, 0.375, 0.2065], ["Si", 0.375, 0.125, 0.2065], ["Si", 0.125, 0.875, 0.2065], ["Si", 0.375, 0.625, 0.2065], ["Si", 0.625, 0.375, 0.2065], ["Si", 0.875, 0.125, 0.2065], ["Si", 0.625, 0.875, 0.2065], ["Si", 0.875, 0.625, 0.2065], ["Si", 0.0, 0.25, 0.1652], ["Si", 0.25, 0.0, 0.1652], ["Si", 0.0, 0.75, 0.1652], ["Si", 0.25, 0.5, 0.1652], ["Si", 0.5, 0.25, 0.1652], ["Si", 0.75, 0.0, 0.1652], ["Si", 0.5, 0.75, 0.1652], ["Si", 0.75, 0.5, 0.1652], ["Si", 0.125, 0.125, 0.1239], ["Si", 0.375, 0.375, 0.1239], ["Si", 0.125, 0.625, 0.1239], ["Si", 0.375, 0.875, 0.1239], ["Si", 0.625, 0.125, 0.1239], ["Si", 0.875, 0.375, 0.1239], ["Si", 0.625, 0.625, 0.1239], ["Si", 0.875, 0.875, 0.1239], ["Si", 0.9986, 0.0029, 0.0809], ["Si", 0.2486, 0.2572, 0.082], ["Si", 0.9941, 0.5041, 0.0806], ["Si", 0.2451, 0.7593, 0.0822], ["Si", 0.4937, 0.0071, 0.08], ["Si", 0.7519, 0.2527, 0.0801], ["Si", 0.5053, 0.5021, 0.0805], ["Si", 0.7444, 0.7532, 0.0839], ["Si", 0.1263, 0.3849, 0.0396], ["Si", 0.3754, 0.1445, 0.0378], ["Si", 0.1237, 0.8819, 0.0376], ["Si", 0.3825, 0.6451, 0.0438], ["Si", 0.6353, 0.3796, 0.0356], ["Si", 0.8819, 0.1347, 0.0378], ["Si", 0.6257, 0.8792, 0.0418], ["Si", 0.8618, 0.6325, 0.0406], ["Si", 0.0221, 0.2515, 0.9937], ["Si", 0.2232, 0.0451, 0.9982], ["Si", 0.9745, 0.7651, 0.9994], ["Si", 0.2777, 0.5037, 0.0038], ["Si", 0.4864, 0.2907, 0.9918], ["Si", 0.7681, 0.9824, 0.0015], ["Si", 0.5214, 0.7484, 0.9957], ["Si", 0.7222, 0.5426, 0.9905], ["N", 0.0932, 0.5077, 0.9011], ["Al", 0.2552, 0.4535, 0.9171], ["Al", 0.9416, 0.5459, 0.685], ["N", 0.1376, 0.1808, 0.5392], ["Al", 0.6205, 0.7942, 0.6185], ["N", 0.0103, 0.6715, 0.9593], ["Al", 0.4787, 0.2665, 0.6446], ["Al", 0.4288, 0.6803, 0.7704], ["Al", 0.709, 0.9833, 0.6811], ["N", 0.2104, 0.6692, 0.8135], ["N", 0.2549, 0.9174, 0.5118], ["Al", 0.9634, 0.0932, 0.6502], ["Al", 0.9998, 0.746, 0.725], ["Al", 0.1781, 0.9649, 0.6263], ["N", 0.7149, 0.2088, 0.4547], ["N", 0.7327, 0.9821, 0.5109], ["N", 0.7262, 0.8596, 0.5836], ["N", 0.481, 0.8026, 0.9471], ["Al", 0.9694, 0.5105, 0.945], ["Al", 0.2115, 0.5972, 0.7154], ["Al", 0.8679, 0.8436, 0.8543], ["N", 0.7681, 0.2159, 0.902], ["Al", 0.3148, 0.1268, 0.701], ["N", 0.8004, 0.4848, 0.7775], ["N", 0.2751, 0.3205, 0.8076], ["N", 0.2013, 0.4673, 0.5157], ["Al", 0.7409, 0.6164, 0.7467], ["Al", 0.5173, 0.5357, 0.8556], ["Al", 0.1254, 0.3164, 0.5053], ["N", 0.7489, 0.8147, 0.9025], ["Al", 0.8567, 0.4425, 0.4793], ["Al", 0.1404, 0.041, 0.5044], ["N", 0.1271, 0.8531, 0.7384], ["N", 0.1668, 0.8205, 0.6003], ["N", 0.9464, 0.317, 0.5043], ["Al", 0.2375, 0.1404, 0.9275], ["O", 0.8399, 0.4125, 0.8602], ["Al", 0.9102, 0.1893, 0.7281], ["N", 0.4241, 0.4333, 0.6572], ["Al", 0.0833, 0.0229, 0.7395], ["N", 0.5257, 0.7411, 0.517], ["N", 0.7744, 0.6722, 0.521], ["N", 0.3051, 0.0104, 0.9554], ["Al", 0.9292, 0.1856, 0.805], ["N", 0.7495, 0.205, 0.8107], ["N", 0.6513, 0.3347, 0.6382], ["Al", 0.091, 0.7075, 0.6356], ["N", 0.2895, 0.9844, 0.6663], ["N", 0.457, 0.6801, 0.8273], ["Al", 0.2019, 0.2315, 0.8547], ["Al", 0.3172, 0.7501, 0.8483], ["N", 0.1117, 0.5613, 0.6104], ["Al", 0.7147, 0.3001, 0.8557], ["N", 0.0542, 0.4938, 0.8154], ["N", 0.0037, 0.9562, 0.5305], ["Al", 0.9287, 0.1515, 0.8937], ["N", 0.9916, 0.0726, 0.4599], ["N", 0.0479, 0.5705, 0.7294], ["Al", 0.5784, 0.4906, 0.6353], ["Al", 0.1105, 0.2947, 0.6768], ["Al", 0.9193, 0.6956, 0.4934], ["Al", 0.0081, 0.4098, 0.8615], ["Al", 0.4457, 0.5564, 0.9519], ["N", 0.3084, 0.9009, 0.8212], ["Al", 0.331, 0.8625, 0.9366], ["N", 0.6575, 0.6281, 0.4368], ["N", 0.4051, 0.8458, 0.7402], ["N", 0.7256, 0.8949, 0.8177], ["N", 0.2668, 0.5854, 0.9575], ["Al", 0.631, 0.129, 0.923], ["N", 0.2252, 0.7945, 0.898], ["N", 0.3326, 0.5404, 0.7491], ["N", 0.244, 0.597, 0.4438], ["N", 0.0443, 0.137, 0.695], ["N", 0.7012, 0.0075, 0.9535], ["N", 0.5264, 0.3152, 0.7533], ["Al", 0.2039, 0.203, 0.5915], ["Al", 0.5739, 0.8404, 0.7274], ["N", 0.2405, 0.7047, 0.6724], ["Al", 0.3979, 0.3995, 0.7193], ["Al", 0.991, 0.0988, 0.5617], ["Al", 0.1257, 0.5862, 0.4819], ["N", 0.4894, 0.4548, 0.4621], ["N", 0.5474, 0.2621, 0.943], ["Al", 0.8386, 0.3251, 0.5484], ["Al", 0.1653, 0.8303, 0.7957], ["N", 0.5049, 0.9916, 0.4651], ["Al", 0.4781, 0.6828, 0.568], ["Al", 0.2251, 0.5009, 0.7997], ["Al", 0.0525, 0.659, 0.838], ["Al", 0.4536, 0.2713, 0.8046], ["N", 0.7545, 0.2622, 0.721], ["Al", 0.8464, 0.9186, 0.9323], ["Al", 0.1766, 0.5833, 0.5579], ["N", 0.5886, 0.6141, 0.9778], ["N", 0.6685, 0.6066, 0.8532], ["N", 0.3703, 0.1717, 0.6035], ["Al", 0.313, 0.4481, 0.4687], ["Al", 0.8874, 0.9505, 0.4871], ["N", 0.2843, 0.2904, 0.9021], ["Al", 0.3876, 0.0245, 0.8544], ["N", 0.1631, 0.3355, 0.6228], ["Al", 0.7997, 0.9288, 0.7665], ["Al", 0.6216, 0.7406, 0.8191], ["N", 0.6573, 0.8246, 0.6728], ["Al", 0.7587, 0.5599, 0.5642], ["N", 0.8971, 0.6654, 0.8588], ["N", 0.2237, 0.298, 0.4573], ["Al", 0.7037, 0.3342, 0.7698], ["N", 0.9541, 0.9845, 0.8943], ["N", 0.3731, 0.829, 0.433], ["N", 0.1274, 0.1529, 0.9724], ["Al", 0.1159, 0.9332, 0.8734], ["Al", 0.1292, 0.841, 0.5425], ["N", 0.0353, 0.8453, 0.8306], ["Al", 0.6058, 0.891, 0.9207], ["N", 0.5493, 0.019, 0.8826], ["N", 0.2546, 0.2988, 0.7099], ["N", 0.3897, 0.4109, 0.9815], ["Al", 0.3164, 0.7468, 0.6204], ["N", 0.4724, 0.0945, 0.8067], ["Al", 0.9768, 0.4538, 0.7687], ["Al", 0.5971, 0.3374, 0.4884], ["Al", 0.7886, 0.3443, 0.9394], ["Al", 0.191, 0.2514, 0.762], ["Al", 0.447, 0.0177, 0.6307], ["Al", 0.5986, 0.168, 0.7254], ["N", 0.4207, 0.5042, 0.8995], ["Al", 0.4053, 0.8671, 0.4893], ["N", 0.2432, 0.0837, 0.7522], ["Al", 0.7229, 0.1893, 0.6184], ["Al", 0.7294, 0.018, 0.5676], ["Al", 0.8943, 0.214, 0.4644], ["N", 0.87, 0.3633, 0.4262], ["N", 0.8821, 0.8832, 0.9843], ["N", 0.8732, 0.4511, 0.5822], ["Al", 0.4895, 0.1611, 0.5643], ["N", 0.6601, 0.9969, 0.7343], ["N", 0.5998, 0.6991, 0.7606], ["N", 0.0116, 0.2861, 0.7635], ["N", 0.8617, 0.8103, 0.4543], ["N", 0.0226, 0.2361, 0.8545], ["N", 0.5961, 0.0868, 0.5995], ["N", 0.9521, 0.3845, 0.6674], ["N", 0.8378, 0.7712, 0.7392], ["N", 0.4551, 0.8361, 0.6103], ["N", 0.3345, 0.6059, 0.5854], ["Al", 0.7732, 0.3771, 0.6792], ["N", 0.6163, 0.6114, 0.5977], ["Al", 0.6304, 0.6104, 0.4927], ["N", 0.832, 0.1677, 0.5725], ["N", 0.9702, 0.5563, 0.4597], ["Al", 0.6322, 0.0454, 0.8286], ["Al", 0.2737, 0.8512, 0.7041], ["Al", 0.1471, 0.6666, 0.9285], ["N", 0.5427, 0.2093, 0.517], ["Al", 0.7943, 0.7304, 0.6827], ["N", 0.9569, 0.7158, 0.6676], ["N", 0.0762, 0.6907, 0.5228], ["Al", 0.273, 0.4804, 0.6243], ["N", 0.8032, 0.0882, 0.6549], ["Al", 0.4557, 0.3337, 0.9002], ["Al", 0.6892, 0.8188, 0.5314], ["N", 0.2279, 0.0706, 0.874], ["N", 0.763, 0.5551, 0.6911], ["Al", 0.6218, 0.0892, 0.4856], ["Al", 0.0087, 0.4286, 0.6139], ["Al", 0.8094, 0.5462, 0.8309], ["N", 0.0756, 0.0828, 0.6104], ["N", 0.7893, 0.5189, 0.9398], ["N", 0.5451, 0.3487, 0.8486], ["Al", 0.7681, 0.6493, 0.8987], ["N", 0.4838, 0.1382, 0.6825], ["N", 0.7139, 0.4397, 0.5125], ["Al", 0.3679, 0.9854, 0.7771], ["N", 0.9483, 0.3376, 0.9569], ["N", 0.9277, 0.0504, 0.765]]}, "structure_after_r2scan": {"lattice_angstrom": [[10.88, 0.0, 0.0], [0.0, 10.88, 0.0], [0.0, 0.0, 32.928]], "sites_fractional": [["Si", 0.0506, 0.0509, 0.4115], ["Si", 0.2116, 0.2209, 0.4143], ["Si", 0.9648, 0.4785, 0.4133], ["Si", 0.2776, 0.7129, 0.4167], ["Si", 0.4633, 0.9444, 0.421], ["Si", 0.757, 0.2567, 0.4091], ["Si", 0.5452, 0.5211, 0.4191], ["Si", 0.7606, 0.7396, 0.4214], ["Si", 0.1232, 0.377, 0.3727], ["Si", 0.3696, 0.113, 0.3766], ["Si", 0.1304, 0.8618, 0.3794], ["Si", 0.3966, 0.6099, 0.3702], ["Si", 0.621, 0.3735, 0.3715], ["Si", 0.8827, 0.1215, 0.3699], ["Si", 0.6319, 0.8701, 0.3766], ["Si", 0.8712, 0.6261, 0.3706], ["Si", 0.0006, 0.2541, 0.3298], ["Si", 0.2469, 0.991, 0.3333], ["Si", 0.0022, 0.7528, 0.3325], ["Si", 0.2529, 0.4983, 0.3314], ["Si", 0.4926, 0.2427, 0.3329], ["Si", 0.7489, 0.9966, 0.332], ["Si", 0.5075, 0.7513, 0.3318], ["Si", 0.7475, 0.4991, 0.3304], ["Si", 0.125, 0.125, 0.2891], ["Si", 0.375, 0.375, 0.2891], ["Si", 0.125, 0.625, 0.2891], ["Si", 0.375, 0.875, 0.2891], ["Si", 0.625, 0.125, 0.2891], ["Si", 0.875, 0.375, 0.2891], ["Si", 0.625, 0.625, 0.2891], ["Si", 0.875, 0.875, 0.2891], ["Si", 0.0, 0.0, 0.2478], ["Si", 0.25, 0.25, 0.2478], ["Si", 0.0, 0.5, 0.2478], ["Si", 0.25, 0.75, 0.2478], ["Si", 0.5, 0.0, 0.2478], ["Si", 0.75, 0.25, 0.2478], ["Si", 0.5, 0.5, 0.2478], ["Si", 0.75, 0.75, 0.2478], ["Si", 0.125, 0.375, 0.2065], ["Si", 0.375, 0.125, 0.2065], ["Si", 0.125, 0.875, 0.2065], ["Si", 0.375, 0.625, 0.2065], ["Si", 0.625, 0.375, 0.2065], ["Si", 0.875, 0.125, 0.2065], ["Si", 0.625, 0.875, 0.2065], ["Si", 0.875, 0.625, 0.2065], ["Si", 0.0, 0.25, 0.1652], ["Si", 0.25, 0.0, 0.1652], ["Si", 0.0, 0.75, 0.1652], ["Si", 0.25, 0.5, 0.1652], ["Si", 0.5, 0.25, 0.1652], ["Si", 0.75, 0.0, 0.1652], ["Si", 0.5, 0.75, 0.1652], ["Si", 0.75, 0.5, 0.1652], ["Si", 0.125, 0.125, 0.1239], ["Si", 0.375, 0.375, 0.1239], ["Si", 0.125, 0.625, 0.1239], ["Si", 0.375, 0.875, 0.1239], ["Si", 0.625, 0.125, 0.1239], ["Si", 0.875, 0.375, 0.1239], ["Si", 0.625, 0.625, 0.1239], ["Si", 0.875, 0.875, 0.1239], ["Si", 0.9985, 0.9984, 0.0818], ["Si", 0.2483, 0.2582, 0.0807], ["Si", 0.9953, 0.5009, 0.0812], ["Si", 0.2456, 0.7571, 0.0835], ["Si", 0.4927, 0.0084, 0.0805], ["Si", 0.7507, 0.2493, 0.0802], ["Si", 0.5064, 0.5003, 0.0825], ["Si", 0.7454, 0.7507, 0.0845], ["Si", 0.1242, 0.3873, 0.0372], ["Si", 0.3698, 0.1377, 0.036], ["Si", 0.1179, 0.8696, 0.0391], ["Si", 0.3874, 0.6441, 0.0469], ["Si", 0.6268, 0.3754, 0.0367], ["Si", 0.8814, 0.1278, 0.0386], ["Si", 0.625, 0.8779, 0.0434], ["Si", 0.8589, 0.6228, 0.0422], ["Si", 0.0219, 0.2368, 0.9947], ["Si", 0.2176, 0.0247, 0.0002], ["Si", 0.972, 0.749, 0.0004], ["Si", 0.278, 0.518, 0.0046], ["Si", 0.4747, 0.2947, 0.9919], ["Si", 0.7703, 0.9722, 0.0033], ["Si", 0.5257, 0.74, 0.9993], ["Si", 0.7206, 0.5292, 0.9934], ["N", 0.1029, 0.4716, 0.9102], ["Al", 0.2681, 0.4197, 0.9249], ["Al", 0.9468, 0.529, 0.6878], ["N", 0.1413, 0.1667, 0.541], ["Al", 0.6227, 0.7744, 0.6201], ["N", 0.0058, 0.6493, 0.9612], ["Al", 0.479, 0.2478, 0.6463], ["Al", 0.4298, 0.6651, 0.7722], ["Al", 0.7104, 0.9647, 0.6824], ["N", 0.2094, 0.6557, 0.8123], ["N", 0.253, 0.9051, 0.5151], ["Al", 0.9629, 0.0831, 0.6512], ["Al", 0.0017, 0.7307, 0.7273], ["Al", 0.1807, 0.9522, 0.6279], ["N", 0.7169, 0.1992, 0.4574], ["N", 0.7329, 0.9696, 0.5133], ["N", 0.7268, 0.844, 0.5855], ["N", 0.4781, 0.7759, 0.9479], ["Al", 0.9648, 0.4839, 0.9497], ["Al", 0.214, 0.5825, 0.718], ["Al", 0.8672, 0.8303, 0.8569], ["N", 0.7656, 0.1977, 0.9032], ["Al", 0.3157, 0.1111, 0.7029], ["N", 0.8032, 0.4699, 0.7811], ["N", 0.2765, 0.3054, 0.8104], ["N", 0.2029, 0.4573, 0.5189], ["Al", 0.7443, 0.601, 0.7495], ["Al", 0.5183, 0.5207, 0.8569], ["Al", 0.1313, 0.3039, 0.5072], ["N", 0.7449, 0.7975, 0.9051], ["Al", 0.8618, 0.4274, 0.4829], ["Al", 0.1387, 0.0276, 0.5055], ["N", 0.1286, 0.8392, 0.7398], ["N", 0.1673, 0.8068, 0.6031], ["N", 0.9533, 0.3014, 0.5066], ["Al", 0.2421, 0.1097, 0.9295], ["O", 0.8443, 0.3971, 0.8633], ["Al", 0.9122, 0.1754, 0.7303], ["N", 0.4225, 0.4161, 0.6585], ["Al", 0.084, 0.0078, 0.7404], ["N", 0.5199, 0.7354, 0.5192], ["N", 0.7628, 0.6536, 0.5212], ["N", 0.288, 0.9677, 0.9578], ["Al", 0.9321, 0.1694, 0.8076], ["N", 0.7518, 0.1896, 0.8126], ["N", 0.6509, 0.3185, 0.6412], ["Al", 0.091, 0.6936, 0.6377], ["N", 0.2896, 0.9696, 0.6688], ["N", 0.4569, 0.6637, 0.8293], ["Al", 0.2058, 0.2123, 0.8578], ["Al", 0.3137, 0.7326, 0.8491], ["N", 0.1134, 0.546, 0.6137], ["Al", 0.7197, 0.2851, 0.8574], ["N", 0.0569, 0.4791, 0.82], ["N", 0.0026, 0.9444, 0.533], ["Al", 0.9283, 0.1368, 0.8974], ["N", 0.9967, 0.0607, 0.4623], ["N", 0.0509, 0.5545, 0.7329], ["Al", 0.5732, 0.4708, 0.6344], ["Al", 0.113, 0.2785, 0.6784], ["Al", 0.913, 0.6813, 0.4953], ["Al", 0.013, 0.3917, 0.8661], ["Al", 0.4477, 0.5786, 0.9489], ["N", 0.3099, 0.8844, 0.8225], ["Al", 0.3111, 0.8083, 0.9443], ["N", 0.6531, 0.6278, 0.4369], ["N", 0.4072, 0.8292, 0.7424], ["N", 0.7248, 0.8801, 0.8201], ["N", 0.2753, 0.6222, 0.9621], ["Al", 0.6289, 0.1143, 0.9249], ["N", 0.2139, 0.7695, 0.8969], ["N", 0.3356, 0.5233, 0.7512], ["N", 0.2475, 0.5937, 0.4489], ["N", 0.044, 0.1224, 0.6968], ["N", 0.6971, 0.9924, 0.9558], ["N", 0.5286, 0.2979, 0.7553], ["Al", 0.2059, 0.189, 0.5929], ["Al", 0.5762, 0.8236, 0.7293], ["N", 0.2417, 0.6893, 0.6751], ["Al", 0.3993, 0.3826, 0.7209], ["Al", 0.9943, 0.0866, 0.5635], ["Al", 0.1248, 0.5761, 0.4849], ["N", 0.4997, 0.459, 0.468], ["N", 0.5613, 0.2618, 0.946], ["Al", 0.8424, 0.3092, 0.5504], ["Al", 0.1663, 0.8189, 0.7965], ["N", 0.5028, 0.9839, 0.4681], ["Al", 0.4761, 0.6704, 0.5696], ["Al", 0.2263, 0.4858, 0.8017], ["Al", 0.0512, 0.6513, 0.8367], ["Al", 0.4552, 0.2556, 0.8066], ["N", 0.7574, 0.2484, 0.7234], ["Al", 0.8415, 0.9023, 0.9342], ["Al", 0.1739, 0.5715, 0.5604], ["N", 0.5879, 0.6031, 0.9826], ["N", 0.6709, 0.5909, 0.8558], ["N", 0.3715, 0.1536, 0.6059], ["Al", 0.3166, 0.4444, 0.4718], ["Al", 0.8882, 0.9397, 0.4891], ["N", 0.3, 0.2615, 0.9046], ["Al", 0.3858, 0.0054, 0.8566], ["N", 0.1653, 0.3201, 0.625], ["Al", 0.8014, 0.9139, 0.7685], ["Al", 0.6228, 0.7241, 0.8213], ["N", 0.6594, 0.8052, 0.6751], ["Al", 0.7534, 0.5356, 0.5629], ["N", 0.9025, 0.6506, 0.8625], ["N", 0.2317, 0.2924, 0.46], ["Al", 0.7061, 0.3189, 0.772], ["N", 0.9494, 0.9666, 0.8955], ["N", 0.3724, 0.8225, 0.4348], ["N", 0.1302, 0.1388, 0.9738], ["Al", 0.1138, 0.9119, 0.8754], ["Al", 0.1259, 0.828, 0.5446], ["N", 0.0331, 0.8313, 0.8306], ["Al", 0.6011, 0.8743, 0.9228], ["N", 0.5465, 0.0046, 0.8855], ["N", 0.255, 0.283, 0.7125], ["N", 0.3688, 0.4113, 0.9775], ["Al", 0.3165, 0.7312, 0.623], ["N", 0.472, 0.0788, 0.8098], ["Al", 0.9791, 0.4383, 0.7727], ["Al", 0.6044, 0.3261, 0.4914], ["Al", 0.7689, 0.3241, 0.9429], ["Al", 0.1921, 0.2356, 0.7646], ["Al", 0.4488, 0.9994, 0.6321], ["Al", 0.6024, 0.1525, 0.7265], ["N", 0.4207, 0.4908, 0.9016], ["Al", 0.402, 0.8588, 0.4913], ["N", 0.2441, 0.0684, 0.7546], ["Al", 0.724, 0.1734, 0.6206], ["Al", 0.7326, 0.003, 0.5694], ["Al", 0.8988, 0.2025, 0.4657], ["N", 0.8701, 0.3554, 0.4291], ["N", 0.8815, 0.8705, 0.9862], ["N", 0.873, 0.4359, 0.5855], ["Al", 0.4905, 0.1463, 0.566], ["N", 0.662, 0.9806, 0.7359], ["N", 0.6021, 0.6837, 0.7632], ["N", 0.0136, 0.271, 0.767], ["N", 0.8597, 0.7995, 0.4575], ["N", 0.0253, 0.2185, 0.858], ["N", 0.5975, 0.071, 0.6015], ["N", 0.9555, 0.3681, 0.6703], ["N", 0.8399, 0.7558, 0.7421], ["N", 0.4565, 0.8205, 0.6138], ["N", 0.3343, 0.5924, 0.5878], ["Al", 0.7749, 0.3635, 0.6813], ["N", 0.614, 0.5949, 0.5989], ["Al", 0.6116, 0.6088, 0.4912], ["N", 0.8362, 0.1527, 0.5762], ["N", 0.9701, 0.5452, 0.4627], ["Al", 0.6314, 0.0303, 0.8313], ["Al", 0.2757, 0.8356, 0.7057], ["Al", 0.1393, 0.6396, 0.928], ["N", 0.5438, 0.1989, 0.5196], ["Al", 0.7968, 0.7118, 0.6851], ["N", 0.9598, 0.6995, 0.6711], ["N", 0.0699, 0.677, 0.5266], ["Al", 0.273, 0.4638, 0.6251], ["N", 0.8036, 0.0733, 0.6581], ["Al", 0.465, 0.3207, 0.9009], ["Al", 0.6874, 0.8054, 0.5328], ["N", 0.2254, 0.0493, 0.8758], ["N", 0.7701, 0.5389, 0.6952], ["Al", 0.6233, 0.0786, 0.4875], ["Al", 0.0094, 0.4135, 0.616], ["Al", 0.8132, 0.5307, 0.8344], ["N", 0.078, 0.0697, 0.6126], ["N", 0.7846, 0.501, 0.9432], ["N", 0.5496, 0.3362, 0.85], ["Al", 0.7703, 0.6329, 0.9019], ["N", 0.4842, 0.1218, 0.6851], ["N", 0.7256, 0.4119, 0.5185], ["Al", 0.3699, 0.9699, 0.7789], ["N", 0.9335, 0.3115, 0.9586], ["N", 0.9301, 0.036, 0.7674]]}, "definitions": "The barrier for holes is the channel's valence edge less the insulator's, and that for electrons is the insulator's conduction edge less the channel's. By our own rule, the glass's valence edge passes over one filled level for every 20 anions, which in oxides usually puts it 0.2 to 0.7 eV under the highest, and with nitrogen can put it further. Its conduction edge passes over up to as many empty levels that are spread over fewer than ten atoms.", "run_times": ["r²SCAN and HSE06 on the channel's crystal in our DFT code (8 atoms): 26 s on 16 vCPUs (Intel Xeon).", "melt, quench and vibrations of the glass with PET-MAD, 6 runs (142 atoms): 3,089 to 3,964 s each on 4 vCPUs (AMD EPYC).", "r²SCAN relaxation of the glass in our DFT code, 6 runs (142 atoms): 77 to 174 s each on 16 vCPUs (AMD EPYC, Intel Xeon).", "levels of the glass in our DFT code, once with HSE06 and twice with dielectric-dependent PBE0, 6 runs (142 atoms): 147 to 551 s each on 16 vCPUs (AMD EPYC, Intel Xeon).", "melt and quench of the insulator on the channel with PET-MAD, 10 runs (265 atoms): 791 to 3,339 s each on 16 vCPUs (AMD EPYC, Intel Xeon).", "r²SCAN relaxation of the stack in our DFT code, 10 runs (265 atoms): 75 to 267 s each on 16 vCPUs (AMD EPYC, Intel Xeon)."]}